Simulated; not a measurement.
{"formula": "Y6Pd2Zn", "space_group": "Immm", "property": "optical response and colour of a metal", "method": {"name": "r²SCAN", "program": "dft", "known_error": "In our tests on 21 metals, its reflectance near 633 nm missed the measured one by 4 percentage points in the median, but by 19 to 28 in copper, TiN and AuAl₂, and in an earlier test by 38 in VN."}, "notes": ["The spectrum is that of independent particles, without local fields or spin–orbit coupling. The free electrons' damping isn't calculated, but taken as 0.1 eV. The transitions between bands are smeared by 0.1 eV, and their lifetimes, which would smooth peaks and dips, are left out.", "A reflectance is a flat surface's at normal incidence, and the colour is that of its mirror reflection in daylight. They and ε are means over polarisations. The film is free-standing and has that mean ε, and the sunlight is AM1.5G. The sphere is far smaller than the wavelength, and a value for a range is a mean over photon energy.", "The lowest plasmon is taken as the first energy at which ε₁ rises through zero with an ε₂ under 2, or under 5 if that zero is sharp. The strongest peak of energy loss can lie far higher. Over 8 eV ε₁ often grazes zero, so the plasmon can be many eV wide, and another zero could have counted. Its energy hasn't been tested against measurement."], "structure": {"cell": {"a": 9.446, "b": 9.756, "c": 10.209}, "sites": [["Y", "8l", 0, 0.3101, 0.2391], ["Y", "8m", 0.2005, 0, 0.1699], ["Y", "8n", 0.2825, 0.3225, 0], ["Pd", "4g", 0, 0.1582, 0], ["Pd", "4i", 0, 0, 0.367], ["Zn", "2b", 0, 0.5, 0.5], ["Zn", "2d", 0.5, 0, 0.5]], "relaxed_in": "r²SCAN", "starting_structure": "a calculated one from the Alexandria database"}, "values": {"unscreened_plasma_energy_of_free_electrons_eV": 1.68, "least_unscreened_plasma_energy_over_polarisations_eV": 1.4, "polarisation_of_plasmon_and_onset": "along a", "lowest_plasmon_eV": 11.87, "interband_onset_eV": null, "reflectance_percent": {"450 nm": 53, "550 nm": 56, "633 nm": 56, "650 nm": 56}, "permittivity_at_633_nm": {"ε1": -3.5, "ε2": 19}, "interband_ε2": {"0.5 eV": 52, "0.75 eV": 49, "1 eV": 40, "1.25 eV": 32, "1.5 eV": 24, "2 eV": 18, "3 eV": 8.1, "5 eV": 5.9}, "plasmonic_quality_−ε1/ε2_at_633_nm": 0.19, "colour_CIELAB": {"L*": 80, "a*": -1, "b*": 3, "C*": 3}, "sunlight_absorbed_by_an_opaque_piece_percent": 42, "daylight_through_a_10_nm_film_percent": 27, "width_of_hyperbolic_range_eV": 0.0, "absorption_of_a_small_sphere_in_water_um2_per_um3": {"400 to 700 nm": 22, "700 to 1350 nm": 5.5}, "mean_interband_ε2_from_800_to_2500_nm": 39}, "ground_state": {"method": "r²SCAN", "program": "dft", "energy_above_hull_meV_per_atom": 17, "magnetic_order": "none"}, "notes_on_the_results": {"notes": ["The free electrons' plasma energy is 1.68 eV (2.0 along a, 1.4 along b and 1.6 along c). The plasmon is given for light polarised along a, where the crystal conducts best. That polarisation's ε₁ first rises through zero at 0.54 eV, but with an ε₂ of 46 that is too damped to count as a plasmon. The lowest zero that is sharp, or has little loss, is the plasmon at 11.87 eV.", "For light polarised along a, the ε₂ of the transitions between bands is already over 1 at 0.3 eV, the lowest energy that is looked at, so no onset is given. A clear window, in which it stays under 1 just above the plasmon, is looked for only where the plasmon lies under 5 eV.", "At 633 nm, by axis, ε is −3.0 + 18i along a, −1.3 + 15i along b and −6.2 + 23i along c. Depending on the polarisation, it reflects 55% along a, 51% along b and 61% along c, a contrast of 11 points by the unrounded values.", "The absorption of a small sphere of it in water has no strong, clear peak between 0.5 and 5 eV, but rises to 79 μm² per μm³ by 5 eV. The sphere's plasmon needs ε₁ near −3.5 and a small ε₂.", "From 3.45 eV to 4.28 eV, ε₁ is negative for one polarisation and positive for another, and that is the widest of several such stretches. But to count as hyperbolic it has to be larger in size than ε₂ in both, and no such range is 0.05 eV wide. Within that stretch it comes nearest at 3.96 eV, where ε is 1.0 + 7.6i along a, −1.3 + 6.5i along b and −0.06 + 6.1i along c."]}, "run_times": {"this_property": ["r²SCAN single point with independent-particle optics (18 atoms, 5×5×5 k-mesh, 324 bands, k·p interpolation between the k-points): 79 s on 16 vCPUs (AMD EPYC)."]}}